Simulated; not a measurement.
{"material": "amorphous Si₀.₉B₀.₁O₁.₉₅ on InAs", "family": "amorphous insulators on silicon, germanium and other cubic channels", "design": {"channel": "InAs", "host": "Si", "guest": "B", "share": 0.1, "nitrogen": 0}, "what": "one periodic stack of amorphous Si₀.₉B₀.₁O₁.₉₅ and InAs(001), with two interfaces", "formula": "In48As40B6O127Si53", "method": "A stack is periodic, with two abrupt interfaces on InAs(001), and has no native oxide, interlayer, hydrogen or fixed charge. Both of the channel's faces end in In. The insulator has just enough extra anions to take the electrons of the faces' cut bonds. The insulator was melted and quenched between the faces by the learned potential PET-MAD, with every mass set to 25 u, under restraints that keep the channel whole, its back bonds free of anions, the anions apart and the film unpolarised. Then r²SCAN relaxed it for up to about eight steps at one k-point, with the channel's inner planes held, and lined up the two sides by the potentials at their atoms. The insulator's edges are medians over 6 cells of the glass alone, which PET-MAD quenched and r²SCAN relaxed. They are from PBE0 with 1/ε∞ of exact exchange, in one snapshot of PET-MAD's zero-point and 300 K vibrations. The channel's edges are HSE06's at r²SCAN's lattice, with the valence edge raised as spin–orbit coupling raises r²SCAN's. The code is our DFT code, but for the channel's lattice and spin–orbit shift and the glass's ε∞, which are VASP's.", "check_against_measurements": {"summary": "This method failed its check, against internal photoemission from one group on 12 channels and photoemission from seven groups on silicon. Between channels, a change in the insulator's conduction edge over the channel's valence edge was 0.68 eV off (root mean square), where 0.5 was allowed and predicting no change gives 0.70. A change of insulator was 0.69 eV off for electrons, against 0.64, and 0.87 for holes, against 0.92. Without silica, both were about twice as far off as predicting no change. Against internal photoemission, the conduction edges of insulators other than silica lay 0.5 eV too low on silicon, on average, and 0.5 eV too high on germanium. Barriers for holes were 0.7 eV too high on average, and Al₂O₃'s and HfO₂'s on silicon 0.9 to 2.3 eV too high. Nine of the alloy channels weren't compared, SiGe among them. The channel's gap, which the barrier for electrons subtracts, is unchecked, as are the density, the permittivity and the bonds.", "properties": {}}, "caveats": ["The potential feels no long-range field, and it sets where the ions near the interface end up, and so the interface's dipole. Melting eight pairs again in r²SCAN moved their mean barriers by up to 0.7 eV, and the standard errors leave that out.", "A stack has a gap if r²SCAN gives it over 0.3 eV at its one k-point. The others are averaged in, and the mean is unsound if they are the majority.", "By our own rule, a cell is partly crystallised if its cations' strongest Bragg peak is over half a perfect crystal's. Glassy ones have 0.15 to 0.4 of it, and some lie between.", "The hybrid's gaps of these glasses can miss those of real films by about 2 eV either way. Silica's is 9.9 eV against a measured 8.9 (Afanas'ev and Stesmans, 2000)."], "this_stack": {"electron_barrier_ev": 4.913, "hole_barrier_ev": 4.87, "r2scan_gap_at_one_k_point_ev": 1.118}, "mean_of_all_stacks": {"electron_barrier_ev": 5.255, "hole_barrier_ev": 4.529, "percent_with_a_gap": 80.0}, "partly_crystallised": false, "strongest_bragg_peak_of_the_cations": 0.159, "mean_atom_of_the_channel_faces": {"bonds_to_insulator_anions": 2.312, "bonds_to_insulator_cations": 0.25, "bonds_along_the_face": 0.125, "share_with_under_four_bonds": 0.062}, "largest_force_left_ev_angstrom": 0.039, "quench_ps": 13.8, "structure_from_learned_potential": {"lattice_angstrom": [[12.219, 0.0, 0.0], [0.0, 12.219, 0.0], [0.0, 0.0, 35.236]], "sites_fractional": [["In", 0.008, 0.9971, 0.4015], ["In", 0.2041, 0.21, 0.4362], ["In", 0.9682, 0.4738, 0.4407], ["In", 0.3001, 0.7666, 0.4367], ["In", 0.5048, 0.0179, 0.4383], ["In", 0.7348, 0.2233, 0.4273], ["In", 0.5327, 0.5292, 0.4226], ["In", 0.7894, 0.8204, 0.4365], ["As", 0.117, 0.3739, 0.396], ["As", 0.3621, 0.1208, 0.3919], ["As", 0.15, 0.8522, 0.3854], ["As", 0.3836, 0.6332, 0.3856], ["As", 0.6242, 0.3678, 0.3874], ["As", 0.8726, 0.1381, 0.3778], ["As", 0.6263, 0.8834, 0.3918], ["As", 0.8751, 0.6348, 0.3983], ["In", 0.011, 0.2632, 0.3438], ["In", 0.2549, 0.001, 0.3446], ["In", 0.9973, 0.7386, 0.3472], ["In", 0.2473, 0.4961, 0.3484], ["In", 0.4893, 0.2431, 0.3472], ["In", 0.7431, 0.9974, 0.3449], ["In", 0.5128, 0.7584, 0.3451], ["In", 0.7552, 0.5056, 0.3486], ["As", 0.125, 0.125, 0.3034], ["As", 0.375, 0.375, 0.3034], ["As", 0.125, 0.625, 0.3034], ["As", 0.375, 0.875, 0.3034], ["As", 0.625, 0.125, 0.3034], ["As", 0.875, 0.375, 0.3034], ["As", 0.625, 0.625, 0.3034], ["As", 0.875, 0.875, 0.3034], ["In", 0.0, 0.0, 0.2601], ["In", 0.25, 0.25, 0.2601], ["In", 0.0, 0.5, 0.2601], ["In", 0.25, 0.75, 0.2601], ["In", 0.5, 0.0, 0.2601], ["In", 0.75, 0.25, 0.2601], ["In", 0.5, 0.5, 0.2601], ["In", 0.75, 0.75, 0.2601], ["As", 0.125, 0.375, 0.2167], ["As", 0.375, 0.125, 0.2167], ["As", 0.125, 0.875, 0.2167], ["As", 0.375, 0.625, 0.2167], ["As", 0.625, 0.375, 0.2167], ["As", 0.875, 0.125, 0.2167], ["As", 0.625, 0.875, 0.2167], ["As", 0.875, 0.625, 0.2167], ["In", 0.0, 0.25, 0.1734], ["In", 0.25, 0.0, 0.1734], ["In", 0.0, 0.75, 0.1734], ["In", 0.25, 0.5, 0.1734], ["In", 0.5, 0.25, 0.1734], ["In", 0.75, 0.0, 0.1734], ["In", 0.5, 0.75, 0.1734], ["In", 0.75, 0.5, 0.1734], ["As", 0.125, 0.125, 0.13], ["As", 0.375, 0.375, 0.13], ["As", 0.125, 0.625, 0.13], ["As", 0.375, 0.875, 0.13], ["As", 0.625, 0.125, 0.13], ["As", 0.875, 0.375, 0.13], ["As", 0.625, 0.625, 0.13], ["As", 0.875, 0.875, 0.13], ["In", 0.9972, 0.0044, 0.0892], ["In", 0.245, 0.2566, 0.0863], ["In", 0.997, 0.4995, 0.0873], ["In", 0.2501, 0.7522, 0.0879], ["In", 0.4992, 0.0024, 0.0875], ["In", 0.7395, 0.2548, 0.0857], ["In", 0.5055, 0.4974, 0.0858], ["In", 0.7554, 0.7399, 0.0872], ["As", 0.1307, 0.3955, 0.0432], ["As", 0.3825, 0.1377, 0.0458], ["As", 0.1257, 0.8842, 0.0468], ["As", 0.3757, 0.632, 0.046], ["As", 0.6374, 0.3876, 0.04], ["As", 0.8801, 0.1302, 0.0443], ["As", 0.6347, 0.8751, 0.0479], ["As", 0.8714, 0.6098, 0.0381], ["In", 0.0017, 0.2711, 0.0049], ["In", 0.2409, 0.0298, 0.0079], ["In", 0.0108, 0.7443, 0.0083], ["In", 0.277, 0.5036, 0.9958], ["In", 0.4564, 0.315, 0.0073], ["In", 0.7907, 0.9666, 0.009], ["In", 0.5156, 0.7487, 0.0062], ["In", 0.7801, 0.5185, 0.9753], ["O", 0.2753, 0.9271, 0.7283], ["B", 0.8251, 0.5946, 0.6871], ["O", 0.433, 0.0729, 0.7089], ["Si", 0.5263, 0.7119, 0.9084], ["O", 0.0305, 0.4451, 0.4933], ["O", 0.8661, 0.0022, 0.6591], ["O", 0.4601, 0.612, 0.5913], ["Si", 0.4254, 0.5708, 0.7666], ["O", 0.7072, 0.5132, 0.8744], ["O", 0.9312, 0.121, 0.5042], ["Si", 0.1719, 0.7154, 0.936], ["Si", 0.557, 0.6379, 0.6213], ["O", 0.7108, 0.8873, 0.8365], ["Si", 0.2051, 0.8869, 0.8275], ["Si", 0.8186, 0.665, 0.7555], ["O", 0.7235, 0.103, 0.7007], ["O", 0.0651, 0.8845, 0.7174], ["O", 0.8303, 0.3415, 0.8932], ["Si", 0.57, 0.2067, 0.8433], ["O", 0.7526, 0.0191, 0.5154], ["O", 0.2739, 0.6228, 0.4679], ["O", 0.4718, 0.45, 0.7762], ["O", 0.1838, 0.1951, 0.761], ["Si", 0.0293, 0.4968, 0.6837], ["O", 0.4621, 0.1547, 0.8655], ["O", 0.4681, 0.7431, 0.8692], ["O", 0.1277, 0.6462, 0.9003], ["O", 0.8307, 0.3707, 0.4546], ["Si", 0.8495, 0.0599, 0.701], ["O", 0.917, 0.5648, 0.5427], ["O", 0.3866, 0.3126, 0.6022], ["O", 0.8711, 0.962, 0.7314], ["Si", 0.8901, 0.2997, 0.7128], ["O", 0.5626, 0.2376, 0.6851], ["O", 0.1373, 0.5396, 0.7063], ["O", 0.7905, 0.1827, 0.5624], ["Si", 0.4533, 0.2119, 0.5829], ["O", 0.4575, 0.1187, 0.6172], ["Si", 0.0673, 0.1229, 0.9385], ["B", 0.7168, 0.81, 0.5985], ["Si", 0.7977, 0.5112, 0.5477], ["O", 0.9576, 0.4292, 0.8212], ["Si", 0.1706, 0.8597, 0.7433], ["B", 0.1699, 0.1591, 0.7267], ["O", 0.7065, 0.1884, 0.6316], ["Si", 0.4394, 0.7113, 0.6976], ["O", 0.6307, 0.2992, 0.8692], ["O", 0.3294, 0.2971, 0.805], ["Si", 0.366, 0.8781, 0.9402], ["O", 0.9322, 0.8628, 0.8963], ["O", 0.31, 0.8092, 0.8262], ["O", 0.1293, 0.1413, 0.9785], ["O", 0.1456, 0.2023, 0.8328], ["Si", 0.4804, 0.8316, 0.5058], ["Si", 0.9892, 0.0257, 0.4793], ["Si", 0.856, 0.4249, 0.7916], ["O", 0.3, 0.6121, 0.8591], ["O", 0.3373, 0.9756, 0.5865], ["O", 0.7453, 0.7542, 0.486], ["O", 0.3123, 0.6721, 0.6917], ["Si", 0.376, 0.9541, 0.7003], ["O", 0.2548, 0.2204, 0.4899], ["O", 0.5799, 0.2398, 0.5731], ["O", 0.232, 0.0079, 0.8446], ["O", 0.4492, 0.4758, 0.98], ["O", 0.4813, 0.8026, 0.9411], ["O", 0.7619, 0.1944, 0.943], ["O", 0.639, 0.5747, 0.4621], ["Si", 0.2284, 0.6215, 0.7232], ["Si", 0.6922, 0.0853, 0.9328], ["O", 0.0182, 0.0264, 0.8525], ["Si", 0.9903, 0.895, 0.856], ["O", 0.7116, 0.843, 0.5613], ["Si", 0.292, 0.272, 0.6322], ["O", 0.6467, 0.4452, 0.9486], ["O", 0.1822, 0.8621, 0.5588], ["O", 0.9124, 0.8522, 0.8225], ["O", 0.8924, 0.8167, 0.677], ["O", 0.2509, 0.1488, 0.6211], ["O", 0.7935, 0.8581, 0.621], ["O", 0.5617, 0.1146, 0.9272], ["O", 0.3784, 0.9902, 0.9149], ["Si", 0.4407, 0.3218, 0.7812], ["Si", 0.5501, 0.5301, 0.9576], ["O", 0.2991, 0.5518, 0.7538], ["Si", 0.3783, 0.7022, 0.8394], ["O", 0.9108, 0.9486, 0.4513], ["Si", 0.7555, 0.6279, 0.8922], ["Si", 0.0834, 0.4606, 0.8233], ["Si", 0.1354, 0.0916, 0.8575], ["O", 0.2966, 0.6375, 0.5427], ["O", 0.257, 0.0141, 0.5104], ["O", 0.1909, 0.3549, 0.6275], ["O", 0.7572, 0.2334, 0.4914], ["O", 0.6563, 0.7128, 0.904], ["O", 0.9886, 0.3729, 0.6945], ["O", 0.4883, 0.5917, 0.9218], ["O", 0.8113, 0.6933, 0.8568], ["Si", 0.2216, 0.6687, 0.5063], ["O", 0.0702, 0.7972, 0.9497], ["O", 0.6501, 0.1034, 0.8328], ["O", 0.9762, 0.2205, 0.9352], ["O", 0.7963, 0.5629, 0.6518], ["O", 0.1072, 0.594, 0.8227], ["O", 0.0992, 0.6346, 0.5176], ["O", 0.1443, 0.4501, 0.8654], ["Si", 0.4809, 0.0562, 0.8963], ["O", 0.0536, 0.5084, 0.6387], ["O", 0.0743, 0.0852, 0.4493], ["O", 0.6122, 0.6275, 0.9821], ["Si", 0.2026, 0.2697, 0.7986], ["O", 0.844, 0.5476, 0.7748], ["O", 0.5061, 0.677, 0.6607], ["O", 0.1872, 0.638, 0.9724], ["Si", 0.6676, 0.9553, 0.5431], ["O", 0.6575, 0.0816, 0.4345], ["O", 0.7504, 0.7356, 0.7867], ["Si", 0.6888, 0.2112, 0.6765], ["O", 0.3891, 0.8319, 0.5384], ["O", 0.7439, 0.0333, 0.8937], ["O", 0.152, 0.9034, 0.7861], ["O", 0.1606, 0.1215, 0.6949], ["O", 0.6429, 0.0369, 0.5785], ["O", 0.7602, 0.3818, 0.8195], ["O", 0.3148, 0.7591, 0.6043], ["O", 0.7843, 0.4792, 0.5919], ["O", 0.0042, 0.0077, 0.9418], ["O", 0.9318, 0.577, 0.6974], ["Si", 0.3343, 0.1269, 0.507], ["O", 0.3495, 0.2606, 0.6738], ["O", 0.7938, 0.4004, 0.5223], ["O", 0.2722, 0.7955, 0.9232], ["O", 0.2099, 0.8026, 0.4916], ["O", 0.4862, 0.6395, 0.7332], ["Si", 0.0376, 0.5221, 0.5302], ["Si", 0.342, 0.0525, 0.6227], ["Si", 0.6685, 0.9933, 0.8582], ["Si", 0.808, 0.1379, 0.5197], ["O", 0.4519, 0.8439, 0.7033], ["Si", 0.6802, 0.1625, 0.5879], ["O", 0.6945, 0.9963, 0.965], ["O", 0.9219, 0.1694, 0.7104], ["O", 0.4252, 0.2659, 0.7407], ["O", 0.7734, 0.3094, 0.6894], ["B", 0.8498, 0.892, 0.6521], ["O", 0.1095, 0.8353, 0.8544], ["O", 0.1419, 0.3851, 0.7918], ["O", 0.5373, 0.2625, 0.8039], ["O", 0.341, 0.9095, 0.9831], ["O", 0.3821, 0.168, 0.5478], ["O", 0.7585, 0.6404, 0.7145], ["O", 0.9212, 0.7472, 0.7469], ["O", 0.099, 0.4649, 0.5666], ["Si", 0.1487, 0.4698, 0.6094], ["O", 0.566, 0.9291, 0.5153], ["Si", 0.173, 0.5826, 0.8638], ["O", 0.6231, 0.524, 0.6249], ["Si", 0.1755, 0.9131, 0.5167], ["B", 0.798, 0.3428, 0.4901], ["O", 0.8726, 0.3402, 0.7565], ["O", 0.5494, 0.96, 0.8752], ["O", 0.892, 0.8551, 0.9763], ["O", 0.876, 0.3661, 0.9696], ["O", 0.3344, 0.968, 0.6573], ["Si", 0.6585, 0.6602, 0.4967], ["O", 0.0508, 0.944, 0.5078], ["O", 0.8333, 0.6059, 0.9279], ["O", 0.4311, 0.857, 0.4632], ["Si", 0.3307, 0.6358, 0.5872], ["Si", 0.8553, 0.2838, 0.9336], ["O", 0.4373, 0.1017, 0.4813], ["B", 0.7344, 0.5211, 0.6234], ["O", 0.5398, 0.7139, 0.507], ["O", 0.437, 0.6468, 0.8038], ["Si", 0.4423, 0.2053, 0.7008], ["Si", 0.7944, 0.7897, 0.826], ["O", 0.7019, 0.5924, 0.5338], ["O", 0.2529, 0.5522, 0.6097], ["O", 0.1819, 0.7281, 0.745], ["Si", 0.9379, 0.8509, 0.7193], ["O", 0.2963, 0.3351, 0.9926], ["Si", 0.9678, 0.8821, 0.9397], ["Si", 0.7318, 0.3859, 0.865], ["O", 0.6458, 0.7312, 0.61], ["O", 0.1467, 0.1237, 0.902], ["Si", 0.3079, 0.8559, 0.5736]]}, "structure_after_r2scan": {"lattice_angstrom": [[12.219, 0.0, 0.0], [0.0, 12.219, 0.0], [0.0, 0.0, 35.236]], "sites_fractional": [["In", 0.0069, 0.9979, 0.403], ["In", 0.2032, 0.2119, 0.4375], ["In", 0.9651, 0.4763, 0.4419], ["In", 0.2906, 0.764, 0.4382], ["In", 0.5055, 0.0192, 0.439], ["In", 0.736, 0.2245, 0.4276], ["In", 0.5341, 0.5266, 0.424], ["In", 0.7913, 0.8206, 0.4375], ["As", 0.1157, 0.3754, 0.3974], ["As", 0.3607, 0.1216, 0.3926], ["As", 0.1481, 0.8531, 0.3868], ["As", 0.3826, 0.6312, 0.3882], ["As", 0.6235, 0.3674, 0.3875], ["As", 0.8719, 0.1368, 0.3782], ["As", 0.6251, 0.8803, 0.3933], ["As", 0.8741, 0.6353, 0.3986], ["In", 0.0115, 0.263, 0.3446], ["In", 0.2541, 0.0008, 0.3452], ["In", 0.997, 0.7388, 0.3477], ["In", 0.2474, 0.4962, 0.3494], ["In", 0.4885, 0.2422, 0.3474], ["In", 0.7408, 0.9953, 0.3458], ["In", 0.5109, 0.7559, 0.3464], ["In", 0.7547, 0.506, 0.349], ["As", 0.125, 0.125, 0.3034], ["As", 0.375, 0.375, 0.3034], ["As", 0.125, 0.625, 0.3034], ["As", 0.375, 0.875, 0.3034], ["As", 0.625, 0.125, 0.3034], ["As", 0.875, 0.375, 0.3034], ["As", 0.625, 0.625, 0.3034], ["As", 0.875, 0.875, 0.3034], ["In", 0.0, 0.0, 0.2601], ["In", 0.25, 0.25, 0.2601], ["In", 0.0, 0.5, 0.2601], ["In", 0.25, 0.75, 0.2601], ["In", 0.5, 0.0, 0.2601], ["In", 0.75, 0.25, 0.2601], ["In", 0.5, 0.5, 0.2601], ["In", 0.75, 0.75, 0.2601], ["As", 0.125, 0.375, 0.2167], ["As", 0.375, 0.125, 0.2167], ["As", 0.125, 0.875, 0.2167], ["As", 0.375, 0.625, 0.2167], ["As", 0.625, 0.375, 0.2167], ["As", 0.875, 0.125, 0.2167], ["As", 0.625, 0.875, 0.2167], ["As", 0.875, 0.625, 0.2167], ["In", 0.0, 0.25, 0.1734], ["In", 0.25, 0.0, 0.1734], ["In", 0.0, 0.75, 0.1734], ["In", 0.25, 0.5, 0.1734], ["In", 0.5, 0.25, 0.1734], ["In", 0.75, 0.0, 0.1734], ["In", 0.5, 0.75, 0.1734], ["In", 0.75, 0.5, 0.1734], ["As", 0.125, 0.125, 0.13], ["As", 0.375, 0.375, 0.13], ["As", 0.125, 0.625, 0.13], ["As", 0.375, 0.875, 0.13], ["As", 0.625, 0.125, 0.13], ["As", 0.875, 0.375, 0.13], ["As", 0.625, 0.625, 0.13], ["As", 0.875, 0.875, 0.13], ["In", 0.9951, 0.0066, 0.0886], ["In", 0.2442, 0.2574, 0.0859], ["In", 0.9947, 0.5023, 0.0868], ["In", 0.2485, 0.7539, 0.0872], ["In", 0.4946, 0.0052, 0.0872], ["In", 0.7383, 0.2579, 0.0856], ["In", 0.5041, 0.4993, 0.0849], ["In", 0.7502, 0.7441, 0.0866], ["As", 0.1286, 0.3972, 0.0433], ["As", 0.3793, 0.1387, 0.0441], ["As", 0.1246, 0.8892, 0.0455], ["As", 0.3695, 0.6294, 0.0447], ["As", 0.6373, 0.3891, 0.0387], ["As", 0.8775, 0.1343, 0.0437], ["As", 0.6292, 0.8783, 0.0467], ["As", 0.8632, 0.6101, 0.0374], ["In", 0.9993, 0.2741, 0.0046], ["In", 0.2297, 0.0411, 0.005], ["In", 0.9952, 0.7557, 0.0108], ["In", 0.2766, 0.4939, 0.9935], ["In", 0.4614, 0.3106, 0.004], ["In", 0.7821, 0.9763, 0.0076], ["In", 0.5095, 0.7487, 0.006], ["In", 0.7783, 0.5147, 0.9738], ["O", 0.2602, 0.9369, 0.7282], ["B", 0.8224, 0.5933, 0.6873], ["O", 0.4232, 0.079, 0.7117], ["Si", 0.514, 0.7151, 0.9085], ["O", 0.0199, 0.4529, 0.4957], ["O", 0.8541, 0.0097, 0.66], ["O", 0.4565, 0.6092, 0.5918], ["Si", 0.4214, 0.5803, 0.7665], ["O", 0.6947, 0.519, 0.8745], ["O", 0.9257, 0.1225, 0.5052], ["Si", 0.1669, 0.7079, 0.9341], ["Si", 0.5496, 0.6416, 0.6227], ["O", 0.7029, 0.8962, 0.834], ["Si", 0.196, 0.8901, 0.8261], ["Si", 0.8114, 0.6687, 0.7552], ["O", 0.7103, 0.1086, 0.7015], ["O", 0.051, 0.8941, 0.7166], ["O", 0.8152, 0.3423, 0.8922], ["Si", 0.5566, 0.2129, 0.8419], ["O", 0.745, 0.021, 0.5157], ["O", 0.2479, 0.6224, 0.4683], ["O", 0.4653, 0.4586, 0.7757], ["O", 0.1847, 0.2017, 0.7553], ["Si", 0.025, 0.4994, 0.6849], ["O", 0.4503, 0.1588, 0.8643], ["O", 0.4522, 0.7479, 0.8701], ["O", 0.1206, 0.6444, 0.8972], ["O", 0.8285, 0.3714, 0.4559], ["Si", 0.8363, 0.0656, 0.702], ["O", 0.9066, 0.5616, 0.5489], ["O", 0.3765, 0.3121, 0.6017], ["O", 0.8562, 0.9664, 0.7319], ["Si", 0.8772, 0.3048, 0.7131], ["O", 0.5512, 0.2416, 0.6836], ["O", 0.1333, 0.5389, 0.7083], ["O", 0.7856, 0.1836, 0.5629], ["Si", 0.4503, 0.215, 0.5834], ["O", 0.4569, 0.1244, 0.6187], ["Si", 0.0617, 0.1247, 0.9344], ["B", 0.7061, 0.8137, 0.5987], ["Si", 0.7854, 0.5105, 0.5499], ["O", 0.9459, 0.4273, 0.8213], ["Si", 0.1561, 0.8671, 0.7423], ["B", 0.1562, 0.1665, 0.722], ["O", 0.7, 0.1894, 0.6318], ["Si", 0.4301, 0.7191, 0.6975], ["O", 0.6146, 0.3063, 0.8682], ["O", 0.3166, 0.3089, 0.8022], ["Si", 0.352, 0.8806, 0.9386], ["O", 0.9284, 0.8701, 0.8969], ["O", 0.3007, 0.812, 0.8233], ["O", 0.1147, 0.1599, 0.9751], ["O", 0.137, 0.2023, 0.8272], ["Si", 0.4755, 0.8298, 0.5049], ["Si", 0.9893, 0.0299, 0.4808], ["Si", 0.8439, 0.4294, 0.7919], ["O", 0.2909, 0.613, 0.8543], ["O", 0.3663, 0.9618, 0.5894], ["O", 0.7493, 0.7545, 0.4872], ["O", 0.3043, 0.676, 0.6921], ["Si", 0.3657, 0.961, 0.7021], ["O", 0.254, 0.2218, 0.4914], ["O", 0.5759, 0.2482, 0.5743], ["O", 0.2254, 0.0108, 0.8429], ["O", 0.4483, 0.474, 0.9797], ["O", 0.4672, 0.8045, 0.9412], ["O", 0.7427, 0.1991, 0.9433], ["O", 0.6468, 0.5751, 0.4613], ["Si", 0.2202, 0.6278, 0.7239], ["Si", 0.6786, 0.0874, 0.9316], ["O", 0.0126, 0.0303, 0.8518], ["Si", 0.984, 0.8991, 0.8559], ["O", 0.6964, 0.8463, 0.5617], ["Si", 0.2816, 0.2643, 0.6303], ["O", 0.6424, 0.4474, 0.9475], ["O", 0.1885, 0.8797, 0.5622], ["O", 0.9042, 0.856, 0.8229], ["O", 0.8779, 0.8233, 0.6766], ["O", 0.2493, 0.1396, 0.6171], ["O", 0.7762, 0.8705, 0.6214], ["O", 0.5474, 0.1131, 0.9266], ["O", 0.3668, 0.9901, 0.9121], ["Si", 0.4302, 0.3312, 0.7794], ["Si", 0.5456, 0.5322, 0.9569], ["O", 0.2924, 0.5668, 0.7563], ["Si", 0.3703, 0.7071, 0.8376], ["O", 0.9138, 0.9487, 0.4535], ["Si", 0.7436, 0.6339, 0.8921], ["Si", 0.0717, 0.4601, 0.8208], ["Si", 0.1294, 0.0969, 0.8547], ["O", 0.2891, 0.6293, 0.5424], ["O", 0.267, 0.0128, 0.5093], ["O", 0.1787, 0.3451, 0.6264], ["O", 0.7514, 0.2349, 0.4922], ["O", 0.644, 0.7186, 0.9039], ["O", 0.9775, 0.3779, 0.696], ["O", 0.4807, 0.5933, 0.9217], ["O", 0.7981, 0.7009, 0.8568], ["Si", 0.2078, 0.6682, 0.5083], ["O", 0.0595, 0.7795, 0.9503], ["O", 0.6385, 0.1116, 0.8311], ["O", 0.9515, 0.1957, 0.9271], ["O", 0.7976, 0.5513, 0.6527], ["O", 0.0938, 0.5938, 0.8202], ["O", 0.0864, 0.6408, 0.5231], ["O", 0.1389, 0.4488, 0.8616], ["Si", 0.4686, 0.058, 0.8943], ["O", 0.0538, 0.508, 0.6404], ["O", 0.0715, 0.0905, 0.4502], ["O", 0.6062, 0.6296, 0.9815], ["Si", 0.1924, 0.2742, 0.7939], ["O", 0.8391, 0.5532, 0.7755], ["O", 0.4938, 0.6973, 0.659], ["O", 0.1998, 0.6263, 0.9671], ["Si", 0.6571, 0.9595, 0.5428], ["O", 0.6586, 0.0823, 0.4338], ["O", 0.7421, 0.7397, 0.786], ["Si", 0.678, 0.2153, 0.6762], ["O", 0.3882, 0.8196, 0.5387], ["O", 0.7315, 0.0414, 0.8918], ["O", 0.1381, 0.9073, 0.7855], ["O", 0.1347, 0.1298, 0.6908], ["O", 0.632, 0.043, 0.5776], ["O", 0.7458, 0.3902, 0.8193], ["O", 0.3059, 0.7509, 0.6038], ["O", 0.7564, 0.4762, 0.5929], ["O", 0.0413, 0.9945, 0.9406], ["O", 0.9306, 0.5848, 0.6975], ["Si", 0.3377, 0.1294, 0.5067], ["O", 0.3353, 0.2535, 0.6727], ["O", 0.7854, 0.4021, 0.5233], ["O", 0.2584, 0.7987, 0.9214], ["O", 0.2035, 0.8035, 0.4956], ["O", 0.4809, 0.6443, 0.7317], ["Si", 0.0264, 0.5254, 0.5335], ["Si", 0.3465, 0.0495, 0.622], ["Si", 0.6581, 0.0008, 0.8559], ["Si", 0.8023, 0.139, 0.5201], ["O", 0.4396, 0.8503, 0.7067], ["Si", 0.6742, 0.1666, 0.5879], ["O", 0.6864, 0.9955, 0.9629], ["O", 0.9086, 0.1746, 0.7119], ["O", 0.416, 0.2799, 0.7382], ["O", 0.7618, 0.314, 0.6892], ["B", 0.8357, 0.9003, 0.6522], ["O", 0.1025, 0.8383, 0.8538], ["O", 0.1248, 0.386, 0.7876], ["O", 0.5231, 0.2678, 0.8025], ["O", 0.3249, 0.9176, 0.9807], ["O", 0.3847, 0.1641, 0.5483], ["O", 0.7534, 0.6386, 0.7141], ["O", 0.9115, 0.7532, 0.7463], ["O", 0.0909, 0.4627, 0.568], ["Si", 0.1437, 0.4644, 0.61], ["O", 0.557, 0.9314, 0.5144], ["Si", 0.1645, 0.5821, 0.8603], ["O", 0.6126, 0.53, 0.6337], ["Si", 0.179, 0.9193, 0.5187], ["B", 0.7928, 0.3444, 0.4912], ["O", 0.8565, 0.3453, 0.7565], ["O", 0.5395, 0.9649, 0.8726], ["O", 0.8944, 0.8711, 0.9762], ["O", 0.879, 0.3583, 0.9661], ["O", 0.3288, 0.9746, 0.6587], ["Si", 0.6599, 0.6614, 0.496], ["O", 0.0558, 0.9558, 0.5104], ["O", 0.8225, 0.6107, 0.9275], ["O", 0.4209, 0.8576, 0.4635], ["Si", 0.3257, 0.6283, 0.5868], ["Si", 0.844, 0.2769, 0.9309], ["O", 0.4409, 0.1135, 0.4801], ["B", 0.722, 0.5191, 0.6267], ["O", 0.5395, 0.7149, 0.5034], ["O", 0.4397, 0.6565, 0.8033], ["Si", 0.4321, 0.2095, 0.7003], ["Si", 0.785, 0.7956, 0.8252], ["O", 0.6953, 0.5951, 0.5342], ["O", 0.2523, 0.5412, 0.6098], ["O", 0.1673, 0.7355, 0.7428], ["Si", 0.9246, 0.8573, 0.7186], ["O", 0.2998, 0.3266, 0.9914], ["Si", 0.9743, 0.8812, 0.9395], ["Si", 0.7174, 0.3914, 0.8647], ["O", 0.6448, 0.7266, 0.61], ["O", 0.1422, 0.1383, 0.8983], ["Si", 0.313, 0.8518, 0.5747]]}, "definitions": "The barrier for holes is the channel's valence edge less the insulator's, and that for electrons is the insulator's conduction edge less the channel's. By our own rule, the glass's valence edge passes over one filled level for every 20 anions, which in oxides usually puts it 0.2 to 0.7 eV under the highest, and with nitrogen can put it further. Its conduction edge passes over up to as many empty levels that are spread over fewer than ten atoms.", "run_times": ["r²SCAN and HSE06 on the channel's crystal in our DFT code (8 atoms): 52 s on 16 vCPUs (AMD EPYC).", "melt, quench and vibrations of the glass with PET-MAD, 6 runs (118 atoms): 2,269 to 2,342 s each on 4 vCPUs (AMD EPYC).", "r²SCAN relaxation of the glass in our DFT code, 6 runs (118 atoms): 123 to 298 s each on 16 vCPUs (AMD EPYC).", "levels of the glass in our DFT code, once with HSE06 and twice with dielectric-dependent PBE0, 6 runs (118 atoms): 240 to 403 s each on 16 vCPUs (AMD EPYC, Intel Xeon).", "melt and quench of the insulator on the channel with PET-MAD, 10 runs (274 atoms): 779 to 1,994 s each on 16 vCPUs (AMD EPYC, Intel Xeon).", "r²SCAN relaxation of the stack in our DFT code, 10 runs (274 atoms): 338 to 673 s each on 16 vCPUs (AMD EPYC, Intel Xeon)."]}